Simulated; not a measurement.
{"film": "amorphous In–Ga–Zn oxide (In:Ga:Zn = 1:4:1)", "defect": "one added H", "series": "Added H atoms in amorphous In–Ga–Zn oxide (In:Ga:Zn = 1:4:1), from site to site", "method": "Plane-wave PAW DFT in our DFT code, at the one k-point (¼, ¼, ¼) and at the film's own fixed lattice. r²SCAN found the structures, with the middle of a smooth cutoff at 330 eV in the searches and then at 540 eV. HSE06, DD-PBE0 and HISS are single points at those structures, at 510 eV. DD-PBE0 has 1/ε∞ = 0.294 of exact exchange, by the film's calculated ε∞, and HISS is a double range-separated hybrid. An even number of electrons was relaxed without spin, and then tested for a lower magnetic state in r²SCAN, but in the hybrids only at saddles with a narrow gap. \"HSE06, relaxed\" is no single point, but has each structure converged again in HSE06. At each charge DFT relaxed starting structures about the site, and for a full shell that stayed there a learned potential proposed more. The lowest form at the site was taken, which needn't be the lowest in the cell. Where hops were searched, it then settled, step by step, into any lower minimum that it reaches with its electrons kept, either over less than 0.2 eV or, if that minimum is no hop away, by a way no higher than its lowest hop. Values are for the settled form unless they say otherwise. H was searched throughout one sphere, of radius 3.5 Å about an O, so its forms lie at different places. At +1 it's a hydroxyl. At −1 it was searched as H⁻ on metal, and separately as a hydroxyl beside two electrons that metals trap within 4.2 Å of the H, and a level takes the lower of those in each method unless it says otherwise. That second search mostly began by drawing two metals together as the O between them made way. It had no learned potential, hops or settling, so how fast its form arises is unknown, and charge 0 wasn't started from it. A formation energy has the Fermi level at the conduction edge, counts O from ½O₂ and H from ½H₂ at rest, and has Kumagai and Oba's correction for a charge's images. A level (q/q′) is the Fermi level at which those charges tie. Levels are counted from the same method's conduction edge in the perfect cell, with its atoms at rest, so a negative one is in the gap and a positive one in the band. That edge is at Γ, from a 2×2×2 mesh. Electrons that spread over more than a quarter of the atoms are the band's, and give no value. Atoms' shares and charges, lengths and harmonic wavenumbers are r²SCAN's. A free energy adds the ideal gas and three modes for each atom that comes or goes, and no other change in the film's vibrations or edges. To see whether the glass itself had relaxed, each full shell's form was undone, with any missing O put back in the best of up to 25 holes. A form one hop away wasn't, and may include such a gain. It's the end of one of the lowest few hops, and others may end lower. In, Ga and Zn count as bonded to O within 2.65, 2.35 and 2.5 Å, and to H within 2.45, 2.2 and 2.25. A bond to O is broken or made if it passes that by 0.15 Å on both sides. Coordinates are in Å from the O, the vacant site, the H or the middle of two H.", "film's_making": "The film is modelled by 8 cubic, periodic and stoichiometric cells of 174 atoms, with no surface and no hydrogen of their own. A learned potential cooled each from a melt, at 10 K/ps from 1,900 to 700 K, at no pressure. r²SCAN relaxed the cells to zero pressure, though a cube keeps a shear stress of about 1 GPa, and aged them: it put a vacancy (neutral, and +2) or a proton at each O, or a hydride beside each metal atom, relaxed, undid that and relaxed again, and kept any form that was over 0.04 eV lower with no O–O or metal–metal bond. A wider search can still find lower ones. A sputtered or ALD film isn't made so, and its structure may differ.", "known_errors": "At 34 sites r²SCAN's search was repeated with twice the effort and another seed. Of their 60 forms, 49 kept their energy within 0.05 eV. Seven came out lower, by up to 0.4 eV (about 30% of r²SCAN's gap), and four higher, by up to 0.75. Forms in five compositions were relaxed again in cells eight times as large, in r²SCAN at the lower cutoff and with no new search. Some bare vacancies then gave their electrons to the band, and fell by 0.4 to 1.5 eV (30% of r²SCAN's gap or more), so the small cell can hold forms that a film wouldn't. They were all three neutral ones whose filled level lay within 0.3 eV of the conduction edge, three of 13 from there to 0.7, and seven of nine at +1 within 0.6, but none of 13 deeper forms. With electrons kept at the defect, 39 levels moved by 0.05 eV (root mean square; 4% of that gap), and 81 formation energies by 0.06, but 20 others, in which more than five atoms move over 0.5 Å, by 0.18 (15%). At the same structures, 16 r²SCAN levels differed in VASP by 0.04 eV, and 40 formation energies by 0.07 (root mean squares; 3 and 5% of the gap). From each method's conduction edge, 29 levels lay on average 0.57 eV higher in r²SCAN than in the RPA with G₀W₀'s edge, and 0.40 higher in HSE06 (19 and 14% of G₀W₀'s gap). DD-PBE0's and HISS's differed from the RPA's by 2 and 5% of it (root mean squares), though their gaps are 17% wider. Those tests were made before the hydroxyl was searched at −1. With about twice the starts its energy stayed within 0.05 eV at 17 of 24 sites, fell at six, by up to 0.3 eV (about 25% of r²SCAN's gap), and rose at one, by 0.4. A site then also starts from the whole cell's other minima, which lowered about one in eight, by a median of 0.3 eV and up to 1.2. Others may be missed by as much. In cells eight times as large, 20 forms with two electrons trapped beside one H were relaxed again too. Five of the nine whose filled level lay over r²SCAN's conduction edge or within 0.3 eV of it gave them to the band, but none of 11 deeper ones. With their electrons kept, their levels moved by 0.05 eV (root mean square; 3% of r²SCAN's gap). With the hydroxyl, 13 r²SCAN levels differed in VASP by 0.02 eV (2% of the gap), and 11 lay on average 0.57 eV over the RPA's, HSE06's 0.36 over, DD-PBE0's 0.04 under and HISS's 0.06 over (19, 12, 1 and 2% of G₀W₀'s gap). The correction for images puts its whole charge at the H, which by a model of two point charges lowers its level by about 0.02 eV.", "lab_check": "We found no measured thermodynamic level or formation energy of this defect in an amorphous film, so those and their trends with composition are unchecked. r²SCAN and HSE06 make H a shallow donor in crystalline ZnO, In₂O₃ and β-Ga₂O₃, as H or muonium is observed to be, while DD-PBE0 and HISS put its (+1/−1) level 0.3 eV under β-Ga₂O₃'s conduction edge. In dense amorphous InGaZnO₄ each method makes the lowest H⁺ stabler than the lowest H⁻ up to the conduction edge, in all eight cells, and in HSE06 no neutral atom was stable at any of 58 sites, as measured carriers and muons imply. A hydroxyl beside two trapped electrons, which was searched after that check, is stabler than the cell's lowest H⁺ at the edge in one of them in DD-PBE0 and HISS, and in none in r²SCAN or HSE06. With no bar set, H⁻'s filled level there (at the 50 or so sites where it stood out from the valence band) was on average 27% shallower in HSE06 than a measured state that grows with H but may be OH's, and 3 to 6% deeper in HISS and DD-PBE0. Five of hydrogen's harmonic wavenumbers in crystalline ZnO and In₂O₃ were 5.3% from measured ones in r²SCAN (root mean square, with the stretches' anharmonicity taken out), which just misses our bar of 5%. HSE06's gap of amorphous InGaZnO₄ is 21% under measured ones, and DD-PBE0's and HISS's are 8 to 9% over.", "cell": {"atoms": "In12 Ga48 Zn12 O102", "side_Å": 12.89, "film's_density_g/cm³": 5.53}, "site": "cell 7, site 161, an O that was chosen at random, apart from its cell's others", "cell's_gap_eV": {"r²SCAN": 1.79, "HSE06": 2.99, "DD-PBE0": 4.14, "HISS": 3.94, "HSE06, relaxed": 3.04}, "calculated_static_permittivity_in_the_correction": 11.9, "charges": [{"charge": "+1", "starting_structures": "59, of which 15 went to another place or bonding", "hydrogen_is": "a hydroxyl", "hydrogen": [{"nearest_O_Å": 1.005, "next_O_Å": 1.58, "between_those_O_Å": 2.54, "nearest_O's_metals": "Zn at 1.90 Å (4 O), Zn at 1.95 Å (4 O), Ga at 2.26 Å (5 O)", "Bader_charge_e": 0.63}], "from_the_chosen_site_Å": 3.47, "film's_change": {"furthest_move": "O by 0.85 Å", "move_over_0.5_Å": "2 O, 1 Zn and 1 Ga", "bonds_broken": "1 In–O and 2 Ga–O", "bonds_made": "1 Ga–O and 1 Zn–O"}, "atoms_within_3.5_Å_xyz": "H 0.00 0.00 0.00; O 0.93 -0.39 -0.02; O -1.52 0.10 0.42; Ga 0.18 -1.50 1.79; Zn 1.97 0.80 1.12; Zn 1.50 -0.48 -1.83; O 0.71 0.10 2.45; Ga -2.36 -1.32 -0.35; O -0.47 -2.65 0.50; O 0.38 0.91 -2.69; O 0.29 2.86 -0.29; Ga -2.54 1.61 0.26; Ga -0.44 2.42 -1.90; O -1.64 -2.25 -1.76; O -2.27 2.07 -1.57; O 0.81 -2.12 -2.61", "H's_wavenumbers_cm⁻¹": [2920, 1194, 1067], "formation_energy_eV": {"r²SCAN": -0.34, "HSE06": -0.15, "DD-PBE0": 0.33, "HISS": 0.24, "HSE06, relaxed": -0.12}, "of_which_the_images'_correction_in_r²SCAN_eV": 0.1, "to_add_for_a_free_energy_eV": {"for its H, against 0.05 bar of H₂": {"100 °C": 0.44}}}, {"charge": "0", "searched_without": "any start from the hydroxyl beside trapped electrons, which with one electron may be a form too, and the lowest", "starting_structures": "2, of which 1 trapped their charge elsewhere in the film and 1 gave electrons to the conduction band", "no_form": "r²SCAN found none here, and the hybrids weren't tried."}, {"charge": "−1", "searched_as": "H⁻ on metal", "starting_structures": "45, of which 10 went to another place or bonding and 7 gave electrons to the conduction band", "hydrogen_is": "H on metal", "hydrogen": [{"nearest_O_Å": 2.349, "its_metals": "In at 1.85 Å (5 O), Ga at 1.86 Å (4 O)", "Bader_charge_e": -0.48}], "from_the_chosen_site_Å": 2.83, "film's_change": {"furthest_move": "O by 1.50 Å", "move_over_0.5_Å": "1 O and 1 Ga", "bonds_broken": "1 In–O and 1 Ga–O", "bonds_made": "1 Ga–O"}, "atoms_within_3.5_Å_xyz": "H 0.00 0.00 0.00; In -0.44 -1.11 -1.42; Ga 0.08 1.80 0.45; O 1.87 1.42 -0.08; O -1.38 2.11 -0.63; Zn -1.99 -0.75 1.52; O -2.09 -1.58 -0.26; O -0.59 1.49 2.18; O -0.40 -1.60 2.28; Ga 2.68 0.12 0.96; O 1.01 -2.61 -0.81; Zn 0.37 0.03 3.08; O 0.77 -0.46 -3.08; O -1.87 0.05 -2.63; O 2.61 -1.68 1.22; In -3.09 0.84 -1.05; O -3.20 0.62 0.98; In 0.94 -3.01 1.35", "H's_wavenumbers_cm⁻¹": [1532, 795, 771], "formation_energy_eV": {"r²SCAN": 1.04, "HSE06": 0.84, "DD-PBE0": 0.36, "HISS": 0.49, "HSE06, relaxed": 0.8}, "of_which_the_images'_correction_in_r²SCAN_eV": 0.11, "to_add_for_a_free_energy_eV": {"for its H, against 0.05 bar of H₂": {"100 °C": 0.31}}}, {"charge": "−1", "searched_as": "a hydroxyl beside two trapped electrons", "starting_structures": "93, of which 18 gave electrons to the conduction band, 17 went to another place or bonding and 6 trapped their charge elsewhere in the film", "hydrogen_is": "a hydroxyl", "hydrogen": [{"nearest_O_Å": 0.98, "next_O_Å": 1.98, "between_those_O_Å": 2.81, "nearest_O's_metals": "Ga at 1.91 Å (5 O), Ga at 1.95 Å (5 O)", "Bader_charge_e": 0.63}], "trapped_electrons": {"of_the_highest_filled_level": "Ga with 3 O has 25% (and gains 0.77 e), Zn with 5 O has 17% (and gains 0.32 e)", "closest_of_those_metals": "Ga–Zn at 2.56 Å, against 4.45 in the perfect film"}, "from_the_chosen_site_Å": 3.17, "film's_change": {"furthest_move": "Ga by 1.52 Å", "move_over_0.5_Å": "1 Ga", "bonds_broken": "2 Ga–O"}, "atoms_within_3.5_Å_xyz": "H 0.00 0.00 0.00; O -0.04 -0.53 0.83; O 0.04 -0.23 -1.97; O -0.47 2.22 -0.70; Ga -0.10 -2.38 0.38; Ga -0.58 0.37 2.47; Zn -2.20 1.61 -0.19; Ga -0.08 1.55 -2.37; In -1.68 -1.46 -2.02; O -2.18 1.34 1.67; O -2.09 -2.22 -0.01; Zn 1.57 -1.44 -2.21; O 0.20 2.09 2.30; O -2.95 0.00 -1.03; O 0.18 -2.78 -1.47; Ga 0.67 3.02 0.64; O 2.36 2.33 0.10; O 3.20 -0.84 0.74; O 0.76 -0.88 3.25; O 1.66 -2.81 1.12; Ga 2.26 -1.35 2.27", "H's_wavenumbers_cm⁻¹": [3466, 1005, 676], "trapped_electrons'_Kohn–Sham_level_eV": {"r²SCAN": -0.24, "HSE06": -0.79, "DD-PBE0": -1.76, "HISS": -1.28, "HSE06, relaxed": -0.93}, "formation_energy_eV": {"r²SCAN": 0.9, "HSE06": 0.69, "DD-PBE0": 0.23, "HISS": 0.39, "HSE06, relaxed": 0.64}, "of_which_the_images'_correction_in_r²SCAN_eV": 0.11, "to_add_for_a_free_energy_eV": {"for its H, against 0.05 bar of H₂": {"100 °C": 0.44}}, "relaxed_at_+1,_in_r²SCAN_at_the_lower_cutoff": {"over_the_form_given_at_+1_eV": 0.53, "film's_furthest_atom_from_its_first_place_Å": 1.23}}], "level_(+1/−1)_from_the_conduction_edge_eV": {"r²SCAN": 0.62, "HSE06": 0.42, "DD-PBE0": -0.05, "HISS": 0.08, "HSE06, relaxed": 0.38}, "that_level_with_each_form_at_−1_eV": {"searched as H⁻ on metal": {"r²SCAN": 0.69, "HSE06": 0.49, "DD-PBE0": 0.01, "HISS": 0.12, "HSE06, relaxed": 0.46}, "searched as a hydroxyl beside two trapped electrons": {"r²SCAN": 0.62, "HSE06": 0.42, "DD-PBE0": -0.05, "HISS": 0.08, "HSE06, relaxed": 0.38}}, "stable_charge_at_the_conduction_edge,_before_any_hop": {"r²SCAN": "+1", "HSE06": "+1", "DD-PBE0": "−1", "HISS": "+1", "HSE06, relaxed": "+1"}, "those_methods_agree_on_it": false, "notes": ["In the first form at −1, the film doesn't go back once the defect is undone, but in r²SCAN stays 1.16 eV over where it began.", "In the second form at −1, in r²SCAN, the highest filled level lies over the conduction edge or within 0.3 eV of it, so in a larger cell the band may take its electrons."], "note_on_the_runs": "A run of rough relaxations has up to four, with the time of all and the steps of the longest.", "run_times": ["rough r²SCAN relaxations of a search, in our DFT code, 29 runs (174 to 175 atoms): 45 to 461 s each on 8 vCPUs (AMD EPYC, Intel Xeon).", "relaxations with a learned potential, and not DFT, 2 runs (175 atoms): 4 to 6 s each on one shared H100.", "r²SCAN relaxation and single point, in our DFT code, 5 runs (174 to 175 atoms): 333 to 623 s each on 8 vCPUs (Intel Xeon).", "single points in HSE06, DD-PBE0, HISS, with the search for lower states, in our DFT code, 3 runs (175 atoms): 46 to 54 s each on one H100.", "HSE06 relaxation and single point, in our DFT code, 3 runs (175 atoms): 26 to 38 s each on one H100.", "r²SCAN force constants by finite differences, in our DFT code, 3 runs (175 atoms): 336 to 536 s each on 8 vCPUs (Intel Xeon).", "rough r²SCAN relaxations of a search, in our DFT code, 28 runs (174 to 175 atoms): 201 to 4,995 s each on 4 vCPUs (AMD EPYC, Intel Xeon).", "the molecule H₂ in each method, in our DFT code (2 atoms): 68 s on one H200.", "rough r²SCAN relaxations of a search, in our DFT code (174 atoms): 8 s on one H200.", "r²SCAN relaxation and single point, in our DFT code (174 atoms): 13 s on one H200.", "single points in HSE06, DD-PBE0, HISS, with the search for lower states, in our DFT code (174 atoms): 37 s on one H200.", "HSE06 relaxation and single point, in our DFT code (174 atoms): 23 s on one H200.", "single points in r²SCAN, HSE06, DD-PBE0, HISS, with the search for lower states, in our DFT code (174 atoms): 114 s on one H200.", "single points in HSE06, with the search for lower states, in our DFT code (174 atoms): 35 s on one H200."]}